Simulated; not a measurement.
{"formula": "Cu5Te2Se2", "space_group": "C2/m", "property": "relaxed structure and formation energy", "method": {"name": "r²SCAN", "program": "dft", "known_error": "On compounds other than oxides and halides in our tests, it missed measured formation enthalpies by 0.06 eV per atom and volumes by 1.6% on average. Its competing phases and elements may have used any of our builds. Put on one zero, their energies agreed within 0.13 meV per atom in nine of ten, but about one magnetic run in fifty ended in another state."}, "notes": ["The values with spin–orbit coupling rest on a further run, with no atom moved. All the others leave it out.", "The hull is built from a list of measured and predicted phases of these elements, in the same method. Most of those were relaxed by a learned potential and then loosely by DFT, which in a few left the potential's cell as it was.", "In our tests the cohesive energies of 22 transition metals missed by 0.4 eV per atom on average, and a compound carries its elements' errors in proportion.", "The states at the Fermi level are averaged over about 0.1 eV.", "A label such as Cu1 counts that element's sites, in the structure's order.", "The formation energy is relative to fcc Cu, trigonal Te and trigonal Se.", "Our list of phases has no other structure of this formula, so none was compared."], "structure": {"cell": {"a": 14.223, "b": 3.971, "c": 6.753, "beta": 106.48}, "sites": [["Cu", "2a", 0, 0, 0], ["Cu", "4i", 0.2009, 0, 0.5533], ["Cu", "4i", 0.3067, 0, 0.9654], ["Te", "4i", 0.3897, 0, 0.6709], ["Se", "4i", 0.1273, 0, 0.8385]], "relaxed_in": "r²SCAN", "before_relaxation": {"source": "a calculated one from the Alexandria database", "space_group": "C2/m", "cell": {"a": 14.672, "b": 3.966, "c": 6.733, "beta": 109.83}, "sites": [["Cu", "2a", 0, 0, 0], ["Cu", "4i", 0.202, 0, 0.5537], ["Cu", "4i", 0.3035, 0, 0.9745], ["Te", "4i", 0.3908, 0, 0.692], ["Se", "4i", 0.1232, 0, 0.8234]]}}, "values": {"formation_energy_eV_per_atom": -0.079, "energy_above_hull_meV_per_atom": 68, "cohesive_energy_eV_per_atom": 3.31, "band_gap_eV": 0.0, "states_at_fermi_level_per_eV_per_atom": 0.64, "unenhanced_sommerfeld_coefficient_mJ_per_K2_per_mol_of_atoms": 1.51, "density_g_per_cm3": 6.64, "volume_Å3_per_atom": 20.32, "magnetic_order": "none", "formation_energy_with_spin_orbit_eV_per_atom": -0.078, "band_gap_with_spin_orbit_eV": 0.0, "states_at_fermi_level_with_spin_orbit_per_eV_per_atom": 0.63, "dimensions_of_bonding": 3, "is_polar": false, "nearest_neighbours_Å": {"Cu–Se": 2.36, "Cu–Te": 2.58}, "neighbours": {"Cu1": "2 Se at 2.36 Å (180° apart) and 4 Te at 3.06 Å [CuSe₂Te₄ octahedron, uneven bonds, angles 81 to 99°]", "Cu2": "1 Se at 2.44 Å, 3 Te (1 at 2.58 and 2 at 2.60 Å) and 3 Cu (2 at 2.64 and 1 at 2.76 Å) [CuSeTe₃ tetrahedron, angles 99 to 119°]", "Cu3": "3 Se (2 at 2.42 and 1 at 2.45 Å), 1 Te at 2.58 Å and 3 Cu (2 at 2.68 and 1 at 2.76 Å) [CuSe₃Te tetrahedron, angles 103 to 113°]", "Te": "6 Cu (2 at 2.58, 2 at 2.60 and 2 at 3.06 Å)", "Se": "5 Cu at 2.36 to 2.45 Å"}, "lowest_mixture_of_other_formulas": [{"formula": "Cu3Se2", "space_group": "P-42_1m", "share_of_atoms": 0.556, "formation_energy_eV_per_atom": -0.191, "structure_is_from": "the Materials Project"}, {"formula": "CuTe", "space_group": "C2/m", "share_of_atoms": 0.444, "formation_energy_eV_per_atom": -0.091, "structure_is_from": "our own calculations"}], "energy_above_that_mixture_meV_per_atom": 68}, "notes_on_the_results": {"notes": ["DFT reaches this structure both by itself and after a learned potential has taken the relaxation's first steps. No distortion of lower symmetry was looked for, except any that an order of spins or orbitals brings, so the crystal may be unstable against one.", "Through its 4 Te and 2 Se, Cu1 shares edges with 8 Cu, and corners with 12 Cu (Cu–Se/Te–Cu 120 to 170°). Through its 3 Te and 1 Se, Cu2 shares edges with 4 Cu, and corners with 11 Cu (Cu–Se/Te–Cu 99 to 170°). Through its 1 Te and 3 Se, Cu3 shares edges with 5 Cu, and corners with 7 Cu (Cu–Se/Te–Cu 101 to 134°).", "The CuTe in the mixture lies 12 meV per atom below a measured form, which is in space group Pmmn (COD 1526237).", "No lower state came from starting with parallel or opposed spins."]}, "run_times": {"relaxation_and_ground_state": ["The learned potential PET-MAD, first guess at the structure, which DFT may not use (9 atoms): 13 s on 4 vCPUs (AMD EPYC).", "r²SCAN single point, 4 runs (9 atoms): from 13 s (200 k-points, light settings) to 19 s (72 k-points, spin-polarised) on 4 vCPUs (AMD EPYC), summing to 66 s.", "r²SCAN single point, 9 runs: from 8 s (9 atoms, 200 k-points, spin-polarised, light settings) to 19 s (18 atoms, 100 k-points, spin-polarised, light settings) on 16 vCPUs, summing to 2.1 min.", "r²SCAN relaxation, 3 runs (9 atoms): from 15 s (225 k-points, 7 steps) to 30 s (540 k-points, 6 steps) on 16 vCPUs (AMD EPYC), summing to 62 s.", "r²SCAN relaxation (9 atoms, 80 k-points, 4 steps): 17 s on 4 vCPUs (AMD EPYC).", "r²SCAN single point with band energies (9 atoms, 240 k-points, bands at 366 k-points): 11 s on 16 vCPUs (AMD EPYC).", "r²SCAN single point with density of states (9 atoms, 120 k-points, 960-point k-mesh for the density of states): 14 s on 16 vCPUs (AMD EPYC).", "r²SCAN+SOC single point with density of states (9 atoms, 120 k-points, 960-point k-mesh for the density of states): 40 s on 16 vCPUs (AMD EPYC).", "Together these used 74 vCPU-minutes."]}}